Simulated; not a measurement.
{"formula": "BaCu2O2", "space_group": "I4_1/amd", "property": "point defect", "of": {"defect": "K on Ba's site"}, "method": {"name": "r²SCAN supercell at one k-point, searched from several starting structures in PBEsol, relaxed in VASP, given its energies by single points in our DFT code, corrected for its size, and set against HSE06's band edges", "program": "VASP 6.6.1 for the supercells' structures, with our DFT code for their energies, our DFT code for the band edges and the permittivity, and pydefect 0.10.1 for the correction", "known_error": "Twenty-four acceptors' levels were 0.26 eV from measured ones on average, and mostly too deep; formation energies were 0.5 eV off for Schottky and Frenkel pairs, nearly all in halides, and a like calculation of neutral oxygen vacancies was 0.8 eV off. All those tests but the oxygen vacancies' had VASP's energies for the supercells, and not our DFT code's. The cells weren't relaxed again in our DFT code, which would usually change the energies only slightly."}, "notes": ["Charges from +1 to −1 were calculated, in a supercell of 50 atoms whose images lie 10.0 Å apart. There, at one mean-value k-point, away from Γ, VASP relaxed six defect structures with PBEsol, and then, with r²SCAN, the best at each charge that the defect held. A relaxation stops, often at its first step in the second functional, once it is predicted to gain under 4 meV more in the first or 8 meV in the second, and that gain is counted. One that runs out of steps may have up to 50 meV left. The size correction (after Kumagai and Oba) uses a static permittivity of 11.0 to 16.5 by axis.", "The remaining notes are on the crystal's structure and ground state.", "r²SCAN puts Cu's and Ag's filled d levels too high, so such a compound's gap is typically 0.8 to 1.5 eV too narrow, and can close."], "caution": "Some of these results are doubtful; see the notes after them.", "values": {"host_band_gap_eV": 2.58, "stable_charges": [0, -1], "transition_levels": [{"charges": "0/-1", "above_valence_band_eV": 0.07, "below_conduction_band_eV": 2.52, "kind": "shallow acceptor"}], "formation_energy_with_fermi_level_at_valence_band_top_eV": {"0": 0.76, "-1": 0.82}, "formation_energy_with_fermi_level_in_mid_gap_eV": -0.47, "growth_for_these_energies": {"favours_the_defect": "most", "chemical_potentials_from_elements_at_0_K_eV": {"K": -1.71, "Ba": -4.35}, "in_equilibrium_with": ["solid KCu₂O₂ (structure by analogy)"]}}, "structure": {"origin_choice": 2, "cell": {"a": 5.729, "c": 10.033}, "sites": [["Ba", "4a", 0, 0.75, 0.125], ["Cu", "8d", 0, 0, 0.5], ["O", "8e", 0, 0.25, 0.1372]], "relaxed_in": "r²SCAN", "starting_structure": "a measured one from the Crystallography Open Database"}, "ground_state": {"method": "r²SCAN", "program": "our DFT code", "energy_above_hull_meV_per_atom": 0, "magnetic_order": "none"}, "notes_on_the_results": {"notes": ["Aligned by the mean electrostatic potential, HSE06's valence-band top lies 0.84 eV below r²SCAN's, and its conduction-band bottom 0.18 eV above r²SCAN's, whose gap is 1.56 eV with the supercell's settings. Unless it is said below, a deep level stays put while those edges move, so its depth changes by that edge's shift.", "The formation energies and levels are from single points in our DFT code with r²SCAN, at the same k-point, on the structures that VASP relaxed: the perfect cell's and the defect's at a charge of −1. The elements' energies are our DFT code's too, as the chemical potentials are. The structures, the spins, the orbitals that decide which states count and the band masses are VASP's. So are r²SCAN's own gap and band edges above.", "The level (0/−1) is shallow: no deeper state of its hole was found by a search that began in PBEsol, and a hydrogen-like model with a calculated band mass of 1 free-electron masses binds it by roughly 0.068 eV.", "At a charge of −1, it has 6 O at 2.70 to 3.03 Å, where Ba had 6 O at 2.63 to 2.87 Å.", "O₂ is taken as no richer than at 1000 K and 1 bar, and all else is at 0 K. With the Fermi level less than 1.76 eV below the conduction-band bottom its energy is below zero, so it would form until it had pushed the Fermi level back.", "Only the nearest neighbours are listed, so longer bonds may be left out. HSE06 often makes so wide a gap too narrow, by a few tenths of an eV or, in the widest, by over 2 eV, so levels may lie further from one edge or both than is given, and one just inside the true gap may be missed. The edges' error also passes into the formation energies of charged states, and of those with a shallow or localised carrier."]}, "run_times": {"this_property": ["Our DFT code, r²SCAN single point, 3 runs: from 9 s (10 atoms, 75 k-points) to 76 s (50 atoms, 1 k-point, charged cell) on 4 vCPUs (Intel Xeon), summing to 1.9 min.", "Our DFT code, HSE06 single point (10 atoms, 75 k-points): 19 s on 16 vCPUs (AMD EPYC).", "Our DFT code, r²SCAN single point with band energies (10 atoms, 5×5×5 k-mesh, bands at 4 k-points): 8 s on 4 vCPUs (AMD EPYC).", "Our DFT code, r²SCAN DFPT Γ-point phonons, permittivity and Born charges with their ground state (10 atoms, 5×5×5 k-mesh, 5×5×5 k-mesh for the density and further k-points of its own for the field's response): 31 s on 16 vCPUs (AMD EPYC).", "pydefect, finite-size charge corrections, 8 runs: 2 to 3 s each on 4 vCPUs (AMD EPYC), summing to 17 s.", "Its runs, timed or not, include those on the perfect crystal, and any on an element, but not those behind its hull of competing phases."]}}